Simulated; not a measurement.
{"film": "amorphous In–Ga–Zn oxide (In:Ga:Zn = 3:1:1)", "defect": "one added F", "series": "Added F atoms in amorphous In–Ga–Zn oxide (In:Ga:Zn = 3:1:1), from site to site", "method": "Plane-wave PAW DFT in our DFT code, at the one k-point (¼, ¼, ¼) and at the film's own fixed lattice. r²SCAN found the structures, with the middle of a smooth cutoff at 330 eV in the searches and then at 540 eV. HSE06, DD-PBE0 and HISS are single points at those structures, at 510 eV. DD-PBE0 has 1/ε∞ = 0.26 of exact exchange, by the film's calculated ε∞, and HISS is a double range-separated hybrid. An even number of electrons was relaxed without spin, and then tested for a lower magnetic state in r²SCAN, but not in the hybrids. \"HSE06, relaxed\" is no single point, but has each structure converged again in HSE06. At each charge DFT relaxed starting structures about the site. Where a first round of those gave a form of the wanted sort, with an even number of electrons, a learned potential proposed more. The lowest form of that sort was taken, which needn't be the lowest in the cell. Where hops were searched, it then settled, step by step, into any lower minimum that it reaches with its charge kept, either over less than 0.2 eV or, if that minimum is no hop away, by a way no higher than its lowest hop. The film wasn't annealed about it. Only the ion F⁻ was searched, between the film's atoms or in the place of an O that it pushes out. The first starts lay within about 3.5 Å of the chosen O, and were followed wherever they relaxed to. A formation energy has the Fermi level at the same method's conduction edge, counts F from ½F₂ at rest, and has Kumagai and Oba's correction for a charge's images. The edges are from a 2×2×2 mesh through Γ. Electrons that spread over more than a quarter of the atoms are the band's, and give no value. Atoms' charges and spins, lengths and harmonic wavenumbers are r²SCAN's, the last with all but the defect's own atoms held. A free energy adds the ideal gases, those atoms' modes and an O₂'s spin states, less the chosen O's three modes for each O of the film that those atoms include or replace, and no other change in the film's vibrations or edges. To see whether the glass itself had relaxed, each of r²SCAN's forms was undone and relaxed, which can miss a gain. A form one hop away wasn't, and may include one. It's the end of a hop that was recorded, and others may end lower. In, Ga and Zn count as bonded to O, F or N within 2.65, 2.35 and 2.5 Å, and to Cl within 0.35 more. Two anions are bonded within 2.1 Å, or 2.3 with Cl. A metal's count of O leaves out an added O₂. Its bond to O is broken or made if it passes that length by 0.15 Å on both sides. Coordinates are in Å from the middle of the defect's anions, or from the O that has most of a lone hole, as are a form's distances to the chosen site and to other forms. The film's change leaves out any atom that is added or taken out, with its bonds.", "film's_making": "The film is modelled by 8 cubic, periodic and stoichiometric cells of 168 atoms, with no surface and no hydrogen of their own. A learned potential cooled each from a melt, at 10 K/ps from 1,900 to 700 K, at no pressure. r²SCAN relaxed the cells to zero pressure, though a cube keeps a shear stress of about 1 GPa, and aged them: it put a vacancy (neutral, and +2) or a proton at each O, or a hydride beside each metal atom, relaxed, undid that and relaxed again, and kept any form that was over 0.04 eV lower with no O–O or metal–metal bond. A wider search can still find lower ones. A sputtered or ALD film isn't made so, and its structure may differ.", "known_errors": "At 30 sites of ten such defects in three compositions, r²SCAN's search was repeated with up to twice the starts and other random shakes. Of their 55 forms, 51 kept their energy within 0.05 eV. The other four differed by 0.3 to 0.5 eV (20 to 35% of r²SCAN's mean gap), two each way, so a search can miss a lower form. In cells four times as large, relaxed again in r²SCAN at the lower cutoff and with no new search, 55 formation energies moved by 0.13 eV, and 39 levels by 0.12 (root mean squares; both about 9% of that gap). Those of charged added O, of two holes and of two trapped electrons moved by up to 0.5. At the same structures, 16 r²SCAN levels differed in VASP by 0.04 eV, and 47 formation energies by 0.08 (root mean squares; 3 and 6% of that gap).", "lab_check": "No energy or level of this defect in an amorphous film was compared with a measurement, so those and their trends with composition are unchecked. In crystals, the enthalpies of making ZnF₂ and GaF₃ from their metals' oxides and F₂, with O₂ given off, were compared with measured ones, at 298 K and with r²SCAN's harmonic modes. HSE06's were 2.5% off (0.05 eV for each F; a root mean square), within our bar of 0.2 eV, r²SCAN's and DD-PBE0's 3%, and HISS's 6%. HSE06's gap of amorphous InGaZnO₄ is 21% under measured ones, and DD-PBE0's and HISS's are 8 to 9% over.", "cell": {"atoms": "In42 Ga14 Zn14 O98", "side_Å": 13.01, "film's_density_g/cm³": 6.27}, "site": "cell 1, site 124, an O that was chosen at random, apart from its cell's others", "cell's_gap_eV": {"r²SCAN": 1.2, "HSE06": 2.21, "DD-PBE0": 3.0, "HISS": 3.12, "HSE06, relaxed": 2.32}, "calculated_static_permittivity_in_the_correction": 13.9, "charges": [{"charge": "−1", "starting_structures": "45", "it_is": "a fluoride ion", "its_anions": [{"atom": "F", "its_metals_(and_how_many_O_each_has)": "In at 2.23 Å (5 O), In at 2.34 Å (5 O), In at 2.53 Å (4 O)", "Bader_charge_e": -0.8}], "from_the_chosen_site_Å": 1.99, "film's_change": {"furthest_move": "Zn by 0.81 Å", "move_over_0.5_Å": "1 Zn and 1 O", "bonds_broken": "1 Zn–O", "bonds_made": "1 Zn–O"}, "atoms_within_3.5_Å_xyz": "F 0.00 0.00 0.00; In -1.80 -1.31 -0.06; In 1.19 -1.97 -0.46; In 2.01 0.80 1.31; O -0.22 -2.29 1.14; O 2.60 -0.32 -0.35; O -2.11 -0.06 -1.80; O 1.14 -0.93 -2.44; In -0.51 0.45 -2.96; O 1.42 2.67 0.93; O 0.96 1.93 -2.38; O 1.42 -0.31 2.91; O -1.58 0.39 2.86", "its_own_atoms'_wavenumbers_cm⁻¹": [297, 257, 190], "formation_energy_eV": {"r²SCAN": -2.96, "HSE06": -2.89, "DD-PBE0": -3.26, "HISS": -3.53, "HSE06, relaxed": -2.91}, "of_which_the_images'_correction_in_r²SCAN_eV": 0.09, "to_add_for_a_free_energy_eV": {"against": "1 bar of F₂", "100 °C": 0.31}}], "note_on_the_runs": "A run of rough relaxations has up to four, with the time of all and the steps of the longest.", "run_times": ["rough r²SCAN relaxations of a search, in our DFT code, 13 runs (168 to 169 atoms): 67 to 1,700 s each on 4 vCPUs (AMD EPYC, Intel Xeon).", "relaxations with a learned potential, and not DFT (169 atoms): 6 s on one shared H100.", "r²SCAN relaxation and single point, in our DFT code (169 atoms): 394 s on 8 vCPUs (AMD EPYC).", "single points in HSE06, DD-PBE0, HISS, with the search for lower states, in our DFT code (169 atoms): 51 s on one H100.", "HSE06 relaxation and single point, in our DFT code (169 atoms): 24 s on one H100.", "r²SCAN force constants by finite differences, in our DFT code, 2 runs (168 to 169 atoms): 178 to 298 s each on 8 vCPUs (AMD EPYC).", "the molecule F₂ in each method, with its modes, in our DFT code (2 atoms): 148 s on 8 vCPUs (AMD EPYC).", "rough r²SCAN relaxations of a search, in our DFT code (168 atoms): 60 s on 8 vCPUs (AMD EPYC).", "r²SCAN relaxation and single point, in our DFT code (168 atoms): 18 s on one H200.", "single points in HSE06, DD-PBE0, HISS, with the search for lower states, in our DFT code (168 atoms): 39 s on one H200.", "HSE06 relaxation and single point, in our DFT code (168 atoms): 21 s on one H200.", "single points in r²SCAN, HSE06, DD-PBE0, HISS, with the search for lower states, in our DFT code (168 atoms): 128 s on one H200.", "single points in HSE06, with the search for lower states, in our DFT code (168 atoms): 41 s on one H200."]}